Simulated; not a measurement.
{"formula": "Ca2RhN2", "space_group": "I4/mmm", "property": "magnetic ordering temperature, exchange couplings and magnons", "method": {"name": "r²SCAN linear response, with a classical Monte Carlo", "program": "The DFT code and UppASD 6.0.2"}, "notes": ["The spins are turned slightly, with all the electrons free to relax, and the energy is mapped on E = −Σ J e·e over pairs of unit vectors, so a positive J favours parallel spins.", "The Curie–Weiss temperature is much rougher than an ordering temperature, and can have the wrong sign where couplings compete.", "A coupling's neighbours are the number of such pairs that an atom of its first site has, on average.", "The remaining notes are on the crystal's structure and ground state.", "r²SCAN can give a metal moments that are too large, or that the real one lacks, and can choose the wrong order."], "caution": "Some of these results are doubtful; see the notes after them.", "structure": {"cell": {"a": 3.581, "c": 12.352}, "sites": [["Ca", "4e", 0, 0, 0.3491], ["Rh", "2a", 0, 0, 0], ["N", "4e", 0, 0, 0.1507]], "relaxed_in": "r²SCAN", "starting_structure": "a calculated one, made by putting other elements into a structure from the Materials Project or the Crystallography Open Database and relaxing it with the learned potential PET-OMat"}, "values": {"neel_temperature_K": 80, "mean_field_temperature_K": 98, "curie_weiss_temperature_K": -49, "model_keeps_the_order": true, "magnon_bandwidth_meV": 84, "fastest_magnon_speed_km_per_s": 39, "slowest_magnon_speed_km_per_s": 21, "mean_spins_with_what_they_induce_μB": {"Rh": 0.94}, "chief_couplings": [{"pair": "Rh–Rh", "distance_Å": 3.58, "neighbours": 4, "spins": "parallel", "J_meV": -1.09}, {"pair": "Rh–Rh", "distance_Å": 5.06, "neighbours": 4, "spins": "parallel", "J_meV": 2.73}, {"pair": "Rh–Rh", "distance_Å": 6.67, "neighbours": 8, "spins": "opposed", "J_meV": -1.92}, {"pair": "Rh–Rh", "distance_Å": 7.16, "neighbours": 4, "spins": "parallel", "J_meV": -0.2}, {"pair": "Rh–Rh", "distance_Å": 8.01, "neighbours": 8, "spins": "parallel", "J_meV": -0.21}, {"pair": "Rh–Rh", "distance_Å": 8.38, "neighbours": 16, "spins": "opposed", "J_meV": -0.31}, {"pair": "Rh–Rh", "distance_Å": 12.35, "neighbours": 2, "spins": "parallel", "J_meV": -0.91}]}, "ground_state": {"method": "r²SCAN", "program": "dft", "energy_above_hull_meV_per_atom": 55, "magnetic_order": "antiferromagnetic"}, "notes_on_the_results": {"notes": ["In this calculation it is a metal. The moment on N (0.15 μB) counts as induced, and not as a spin. Induced moments are by Hirshfeld's partitioning.", "All of one atom's couplings add up to: Rh +25.2 meV. In such a sum each counts as positive where it favours this order. The model fades them out between 12 and 24 Å, and each sum is of the faded ones, though the chief couplings are given whole. In the model, parallel spins lie 19 meV per spin above this order, with the structure held.", "In the model this order is stable against every small turn, so no spiral, canting or other order lies lower.", "Moments this small change their size as they turn, which the model leaves out, so the temperatures may be wrong by a factor of two or more. Couplings that oppose this order cancel 34% of those that favour it. The Monte Carlo's figure is sensitive to errors in that share.", "The magnons are from linear spin-wave theory without anisotropy. The higher magnons would be broadened by the electrons' spin flips. The model holds these small moments at a fixed size, so its magnons may be far off.", "The response is on a k-mesh of 648 points, with a smearing of 0.1 eV.", "A metal's distant couplings converge slowly. In our test on 142 metals of up to 16 atoms, by the force theorem, a k-mesh 1.5 times as fine, with the couplings faded out by 36 Å, changed the mean-field temperature by a median 1%. It changed those stiffnesses and magnon speeds that we would give as values by a median 3%, and one in ten by over 14%, and it reversed the order's stability against small turns in 9 of the metals.", "The remaining notes are on the crystal's structure and ground state.", "The Rh ions lie on a symmetry axis and, by a rough count from the net moment, may have their d level partly filled. Uniform strains that split it led to no clearly lower state, but no run started from a Jahn–Teller distortion that alternates from ion to ion. So r²SCAN could have missed a gap that needs such a distortion, or an order of the orbitals or charges.", "The ground state leaves out spin–orbit coupling, which is strong on Rh, and can change or remove the moments, and with them the order and any gap."]}, "run_times": {"this_property": ["r²SCAN single point with exchange couplings (10 atoms, 648 k-points, spin-polarised): 4.8 min on 8 vCPUs (Intel Xeon).", "UppASD, classical Heisenberg Monte Carlo temperature scan with the model's ground state and spin waves (2 spins and 690 couplings per cell, supercells of some thousands of spins): 4.7 min on 2 vCPUs (AMD EPYC).", "Together these used 48 vCPU-minutes."]}}